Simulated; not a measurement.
{"formula": "Rb2KYF6", "space_group": "P2_1/c", "property": "Seebeck coefficient against doping and temperature", "of": {"carriers": "holes"}, "method": {"name": "Boltzmann equation at a constant relaxation time, on r²SCAN's bands with spin–orbit coupling", "program": "The DFT code and BoltzTraP2 26.3.1", "known_error": "In our only tests with gaps over 1 eV in r²SCAN, on three oxides and TiCoSb, whose gaps reach 2.2 eV, it fell short of all 14 measured coefficients, typically by a third. Our checks add no k-points between the lines that a note describes, so a value can occasionally be off by several times what they show, above all where many bands cross near an edge, as in a supercell."}, "notes": ["Each mass is that of one parabolic band with as many holes and the same conductivity or Seebeck coefficient.", "The values without an axis are for grains of all orientations side by side. In so low a symmetry the axes are the conductivity's principal ones, which are found anew at each doping and temperature.", "While one sign of carrier conducts, the coefficient depends on how the relaxation time changes with energy, and not on its length. The second set of values has scattering in proportion to the density of states, which in doped crystals missed measurements by more, nearly always falling short, and sometimes had the wrong sign.", "Doping only moves the Fermi level in the static crystal's bands, which is crude at 10²¹ per cm³. Phonon drag and polarons are left out, and whether the crystal can be so doped or so heated isn't calculated.", "The remaining notes are on the crystal's structure and ground state.", "The gap of a halide in r²SCAN is typically 25 to 35% too narrow, by our tests."], "caution": "Some of these results are doubtful; see the notes after them.", "values": {"net_doping_per_cm3": [1e+18, 1e+19, 1e+20, 1e+21], "seebeck_coefficient_microvolt_per_K": {"300 K": [844, 645, 447, 248], "600 K": [921, 722, 524, 327], "900 K": [964, 765, 567, 369]}, "seebeck_coefficient_with_scattering_by_density_of_states_microvolt_per_K": {"300 K": [841, 643, 445, 248], "600 K": [913, 715, 516, 319], "900 K": [959, 761, 562, 365]}, "seebeck_coefficient_by_axis_microvolt_per_K": {"best conducting": {"300 K": [832, 633, 435, 235], "600 K": [901, 703, 504, 307], "900 K": [945, 747, 548, 351]}, "second": {"300 K": [851, 652, 454, 257], "600 K": [938, 740, 542, 345], "900 K": [978, 780, 581, 383]}, "third": {"300 K": [867, 669, 471, 273], "600 K": [941, 743, 544, 347], "900 K": [979, 781, 583, 384]}}, "conductivity_over_relaxation_time_1e18_per_ohm_m_s": {"300 K": [0.00052, 0.0052, 0.052, 0.49], "600 K": [0.00033, 0.0033, 0.033, 0.32], "900 K": [0.00027, 0.0027, 0.027, 0.27]}, "conductivity_over_relaxation_time_by_axis_1e18_per_ohm_m_s": {"best conducting": {"300 K": [0.00088, 0.0088, 0.087, 0.82], "600 K": [0.00049, 0.0049, 0.049, 0.47], "900 K": [0.00036, 0.0036, 0.036, 0.36]}, "second": {"300 K": [0.00038, 0.0038, 0.038, 0.36], "600 K": [0.00027, 0.0027, 0.027, 0.26], "900 K": [0.00023, 0.0023, 0.023, 0.23]}, "third": {"300 K": [0.00031, 0.0031, 0.031, 0.3], "600 K": [0.00024, 0.0024, 0.024, 0.24], "900 K": [0.00021, 0.0021, 0.021, 0.21]}}, "fermi_level_below_the_valence_band_top_eV": {"300 K": [-0.21, -0.15, -0.09, -0.03], "600 K": [-0.47, -0.35, -0.23, -0.11], "900 K": [-0.74, -0.56, -0.38, -0.2]}, "conductivity_mass_in_electron_masses": {"300 K": [54, 54, 54, 57], "600 K": [85, 85, 85, 87], "900 K": [100, 100, 100, 110]}, "seebeck_mass_in_electron_masses": {"300 K": [15, 15, 15, 14], "600 K": [14, 14, 14, 14], "900 K": [13, 13, 13, 13]}, "highest_power_factor_over_relaxation_time_1e10_W_per_m_K2_s": {"300 K": 3.0, "600 K": 3.5, "900 K": 3.6}, "doping_at_that_power_factor_per_cm3": {"300 K": 1e+21, "600 K": 1e+21, "900 K": 1e+21}, "seebeck_coefficient_at_that_power_factor_microvolt_per_K": {"300 K": 248, "600 K": 327, "900 K": 369}, "gap_of_these_bands_eV": 7.34}, "structure": {"cell": {"a": 6.472, "b": 6.643, "c": 11.202, "beta": 124.93}, "sites": [["Rb", "4e", 0.2349, 0.0454, 0.7482], ["K", "2a", 0, 0, 0], ["Y", "2d", 0.5, 0, 0.5], ["F", "4e", 0.1891, 0.1864, 0.4582], ["F", "4e", 0.2633, 0.7349, 0.4456], ["F", "4e", 0.3643, 0.0376, 0.2735]], "relaxed_in": "r²SCAN", "starting_structure": "a calculated one from the Materials Project"}, "ground_state": {"method": "r²SCAN", "program": "dft", "energy_above_hull_meV_per_atom": 5, "magnetic_order": "none"}, "notes_on_the_results": {"notes": ["The holes are so heavy that they may hop rather than move in bands, which the calculation assumes.", "The bands have a gap of 7.34 eV, against a gap of 7.34 eV without spin–orbit coupling.", "Within 0.3 eV of their top, the valence bands have maxima at the zone-boundary point k = (0, 0.5, 0.5) (one valley, shared by 2 bands), at the zone-boundary point k = (0.5, 0, 0) (one valley, 0.04 eV lower), at the zone-boundary point k = (0.5, 0, −0.5) (one valley, 0.07 eV lower), at the zone-boundary point k = (0.5, 0, 0) (one valley, 0.09 eV lower) and further off at other points. Here k is in the reciprocal axes of the conventional cell. Valleys with a barrier of under 15 meV between them count as one. Where two bands cross, the interpolation can make the crossing look like a valley.", "The sums count the calculated bands' states within 1.2 eV of the band edges, with BoltzTraP2's limit on the Fermi function's argument (fd._FD_XMAX) set to 60. For the second set, our script finds the mean squared velocity at each energy in bins of 0.005 meV, on up to eight randomly shifted k-meshes.", "BoltzTraP2 interpolated the bands from 394 k-points that symmetry leaves distinct, and misses further points near the edges by about 1 meV. The crystal's lattice planes lie up to 9.2 Å apart, so each k-point near a band edge was put on a line of 12 across the zone, at right angles to those planes. As a check, the sums were repeated with lines of half as many, and with a Fourier series that is smoother from one line to the next, each time with other random shifts. That changes the given tables of Seebeck coefficients and conductivities by 3% or less, with a coefficient's size taken as at least 86 μV/K and at most 500.", "The highest power factor is sought among the dopings of 10¹⁷ to 10²¹ per cm³ that give the coefficient the carriers' own sign, and leave the Fermi level within 0.5 eV of the gap. At 300, 600 and 900 K it is still rising at one of those limits."]}, "run_times": {"this_property": ["r²SCAN+SOC single point with band energies, 3 runs (20 atoms, 24 k-points): from 23 s (bands at 33 k-points) to 41 s (bands at 86 k-points) on 16 vCPUs (AMD EPYC), summing to 92 s.", "r²SCAN+SOC single point with band energies, 2 runs (20 atoms, 24 k-points): 2.3 min (bands at 137 k-points) and 2.7 min (bands at 138 k-points) on 16 vCPUs (Intel Xeon).", "BoltzTraP2, band interpolation and Boltzmann transport, 3 runs (20 atoms, 34 bands): from 38 s (394 irreducible k-points) to 47 s (277 irreducible k-points) on 4 vCPUs (AMD EPYC), summing to 2.1 min.", "BoltzTraP2, band interpolation and search for valleys (20 atoms, 34 bands, 125 irreducible k-points): 3 s on 4 vCPUs (Intel Xeon).", "Together these used 1.9 vCPU-hours."]}}